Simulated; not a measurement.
{"formula": "LaTi2Al20", "space_group": "Fd-3m", "property": "relaxed structure and ground state", "method": {"name": "BEEF-vdW", "program": "VASP 6.6.1", "in_general": "The crystal is relaxed with density functional theory in VASP, a plane-wave PAW code, using BEEF-vdW, a nonlocal van der Waals functional that was trained on molecules, solids and surfaces, with spin. DFT starts from a learned potential's guess (PET-MAD or PET-OMat) where that lies near the starting structure, and from the starting structure too where the guess goes far. A few collinear magnetic orders are tried wherever a moment survives, and the relaxation keeps the starting symmetry unless such an order lowers it. All this is at 0 K, for perfectly ordered crystals, without zero-point energy, spin–orbit coupling or a Hubbard U. VASP gives the energies, forces and stresses, and our own optimiser moves the atoms and the cell, with the stress corrected for the finite cutoff."}, "structure": {"origin_choice": 2, "cell": {"a": 14.719}, "sites": [["La", "8a", 0.125, 0.125, 0.125], ["Ti", "16d", 0.5, 0.5, 0.5], ["Al", "16c", 0, 0, 0], ["Al", "48f", 0.4867, 0.125, 0.125], ["Al", "96g", 0.0589, 0.0589, 0.3254]], "relaxed_in": "BEEF-vdW", "starting_structure": "a measured one from the Crystallography Open Database", "before_relaxation": {"space_group": "Fd-3m", "origin_choice": 2, "cell": {"a": 14.771}, "sites": [["La", "8a", 0.125, 0.125, 0.125], ["Ti", "16d", 0.5, 0.5, 0.5], ["Al", "16c", 0, 0, 0], ["Al", "48f", 0.4871, 0.125, 0.125], ["Al", "96g", 0.0591, 0.0591, 0.3256]]}}, "values": {"volume_Å3_per_atom": 17.33, "density_g_per_cm3": 3.23, "formation_energy_eV_per_atom": -0.246, "band_gap_eV": 0.0, "magnetic_order": "none"}, "measured": ["Measured at 298 K: a = 14.771 Å (Kangas et al., Journal of Solid State Chemistry, 2012; COD 1562862). The relaxed volume is 1.1% smaller. In the measured cell, the relaxed fractional coordinates put every atom within 0.01 Å of its measured place."], "notes_on_the_results": {"notes": ["Relaxed LaTi₂Al₂₀: space group Fd-3m, 46 atoms in the primitive cell, 17.33 Å³ per atom, 3.23 g/cm³", "Neighbours: La has 16 Al (4 at 3.19 and 12 at 3.25 Å). Ti has 12 Al (6 at 2.61 and 6 at 2.85 Å) [icosahedron]. Al1 has 12 Al at 3.15 Å and 2 La at 3.19 Å. Al2 has 2 Ti at 2.61 Å and 10 Al (2 at 2.74 and 8 at 2.88 Å). Al3 has 10 Al at 2.74 to 3.15 Å, 1 Ti at 2.85 Å and 1 La at 3.25 Å.", "Formation energy: −0.246 eV per atom, from double hcp La (space group P6_3/mmc), hcp Ti (space group P6_3/mmc) and fcc Al (space group Fm-3m).", "Magnetism: no moments survive from a start with parallel spins.", "Band gap (BEEF-vdW): none, so it is a metal. The density of states at the Fermi level, averaged over about 0.1 eV, is 0.32 per eV per atom."]}, "run_times": {"this_calculation": ["The learned potential PET-MAD, first guess at the structure, which DFT may not use (46 atoms): 7 s on 4 vCPUs (AMD EPYC).", "VASP, BEEF-vdW single point, 2 runs (46 atoms): 2.0 min (2×2×2 k-mesh, spin-polarised, light settings) and 2.5 min (4×4×4 k-mesh) on 32 vCPUs (Intel Xeon).", "The learned potential PET-OMat, finite-difference Hessian to precondition DFT's relaxation (46 atoms): 8 s on 4 vCPUs (Intel Xeon).", "VASP, BEEF-vdW relaxation (46 atoms, 3×3×3 k-mesh, 4 steps): 6.0 min on 32 vCPUs (Intel Xeon).", "VASP, BEEF-vdW single point with band energies (46 atoms, 4×4×4 k-mesh, bands at 22 k-points): 7.5 min on 32 vCPUs (Intel Xeon).", "Together these used 9.6 vCPU-hours."]}}